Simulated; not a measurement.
{"guest": "Pt", "face": "C54-TiSi₂(111)", "about": "Pt in place of Ti, from the face inwards. That bears on whether it gathers at the face of a growing film of TiSi2, or is buried in it. The face was cut from the crystal with a = 4.81, b = 8.27, c = 8.54 Å, with Si outermost.", "method": "Plane-wave PAW DFT in VASP 6.6.1, with its usual datasets at 450 eV. rev-vdW-DF2 made the structures, from the proposals of the learned potential PET-MAD. RPBE, BEEF-vdW and r²SCAN+rVV10 are single points on those, with all lengths scaled to each one's own lattice. The face is an ideal one, in a small cell with no other defect, and energies are electronic unless they say otherwise. The slab is Ti18Si36, 10.6 Å thick with its lowest 15 atoms held, in a cell of 0.68 nm² by 24.4 Å. Its k-mesh is 3×2 shifted for structures and 5×4 shifted for energies, which are extrapolated from a Gaussian smearing of 0.2 eV, and have a dipole correction. The slab's runs have no spin, and each state was tested for a magnet from one start in rev-vdW-DF2. As the clean slab relaxed, an atom moved by 1.07 Å from the ideal cut. Against rev-vdW-DF2's, lengths are +0.7% in RPBE, -0.1% in BEEF-vdW, -0.4% in r²SCAN+rVV10. The guest is counted from solid Pt, and the atom that it replaces from solid Ti, which needn't be in equilibrium with this compound.", "search": "One Ti atom was replaced in each of 3 of its planes. At each site, PET-MAD relaxed 32 starts up to 1.5 Å off the site, and DFT the lowest one or two that stayed within 2.4 Å of it and left the other atoms on theirs. Any structure in which whole planes of the film had slid was set aside, even if lower, since these values are for the unfaulted film. The guest may be lower between the atoms, on top of the face, or where a neighbour has filled the site, none of which is sought here, and nor is any barrier.", "known_errors": ["Our check against measurements, mostly quoted ones, had only lone atoms in pure metals, with no halogen and only two on a lattice site. It added the interstitials' zero-point energies. For the deepest H's energy against the enthalpy of solution in the bulk, in 14 cases (H), rev-vdW-DF2 was off by a mean 0.11 eV (24% of their mean size), and by 21% in the changes between them, which met our mark. The first figure is 42% in RPBE, 52% in BEEF-vdW and 23% in r²SCAN+rVV10. For the face's state against the deepest, beside the enthalpy of segregation, in 15 cases (C, S, Si and H), rev-vdW-DF2 was off by a mean 0.29 eV (23% of their mean size), and by 56% in the changes between them, which missed our mark. The first figure is 25% in RPBE, 25% in BEEF-vdW and 30% in r²SCAN+rVV10. Those on a lattice site were off by 0.70 eV (50%) and 0.75 eV (79%), against measurements that we had marked beforehand as weak.", "In random samples, the differences between a case's states and tops moved by a mean 0.01 eV (1% of their mean size) and at most 0.10 eV, in 174 cases, with two more k-points each way in rev-vdW-DF2. Lone atoms' formation energies then moved by a mean 0.01 eV (1% of their mean size) and at most 0.14 eV, in 171 cases. The Bader charges' grid wasn't tested.", "Our DFT code, a second code with its own datasets, differed on the energies between states and tops by a mean 0.02 eV (1% of their mean size) and at most 0.14 eV, in 122 cases, and in r²SCAN+rVV10 by a mean 0.02 eV (1% of their mean size) and at most 0.15 eV, in 122 cases. It didn't repeat the formation energies.", "On lattice sites, a larger slab moved those differences in rev-vdW-DF2 by a mean 0.11 eV (13% of their mean size) and at most 0.53 eV, in 18 cases, and the formation energies by a mean 0.09 eV (5% of their mean size) and at most 0.59 eV, in 20 cases.", "Between the atoms, a larger slab moved those differences in rev-vdW-DF2 by a mean 0.08 eV (4% of their mean size) and at most 0.37 eV, in 9 cases, and the formation energies by a mean 0.05 eV (4% of their mean size) and at most 0.20 eV, in 9 cases.", "With three times the starts, on the same potential, 1 of 119 states and 1 of 15 tops were new or over 0.05 eV lower."], "sites": [{"site_under_the_outermost_atoms_Å": 1.0, "the_guest_lies": "in the site", "formation_energy_eV": {"rev-vdW-DF2": 0.26, "RPBE": 0.14, "BEEF-vdW": 0.28, "r²SCAN+rVV10": 0.27, "range": "0.14 eV, 59% of their mean size", "signs": "agree"}, "energy_over_that_at_4.7_Å_eV": {"rev-vdW-DF2": -1.17, "RPBE": -1.2, "BEEF-vdW": -1.18, "r²SCAN+rVV10": -1.28, "range": "0.11 eV, 9% of their mean size", "signs": "agree"}, "in_rev-vdW-DF2": {"move_off_the_site_Å": 0.24, "height_over_the_clean_face's_outermost_atoms_Å": -1.18, "nearest_neighbours_Å": {"Si": [2.46, 2.47, 2.51, 2.58, 2.64, 2.72, 2.72]}, "bader_charge_e": -1.32, "largest_move_of_a_film_atom_Å": 0.25, "it_and_its_neighbours_Å": "Pt 0.00 0.00 -1.18; Si -1.61 -1.77 -0.61; Si -0.98 -0.93 -3.25; Si -1.53 1.70 -0.16; Si 2.24 1.13 -0.58; Si 0.71 1.04 -3.50; Si 2.22 -1.06 -2.35; Si 2.15 -1.10 0.08"}}, {"site_under_the_outermost_atoms_Å": 1.8, "the_guest_lies": "in the site", "formation_energy_eV": {"rev-vdW-DF2": 1.04, "RPBE": 0.99, "BEEF-vdW": 1.09, "r²SCAN+rVV10": 1.2, "range": "0.21 eV, 19% of their mean size", "signs": "agree"}, "energy_over_that_at_4.7_Å_eV": {"rev-vdW-DF2": -0.39, "RPBE": -0.34, "BEEF-vdW": -0.37, "r²SCAN+rVV10": -0.36, "range": "0.05 eV, 14% of their mean size", "signs": "agree"}, "in_rev-vdW-DF2": {"move_off_the_site_Å": 0.43, "height_over_the_clean_face's_outermost_atoms_Å": -2.18, "nearest_neighbours_Å": {"Si": [2.45, 2.53, 2.54, 2.61, 2.71, 2.77, 2.81, 2.86]}, "bader_charge_e": -1.22, "largest_move_of_a_film_atom_Å": 0.38, "it_and_its_neighbours_Å": "Pt 0.00 0.00 -2.18; Si -0.03 -2.11 -3.43; Si 1.53 2.01 -2.31; Si -2.36 -0.94 -2.31; Si 0.76 0.92 -4.50; Si 2.32 -1.02 -3.12; Si -1.56 2.07 -3.15; Si 1.49 -1.70 -0.52; Si -2.09 1.06 -0.56"}}, {"site_under_the_outermost_atoms_Å": 4.7, "the_guest_lies": "in the site", "formation_energy_eV": {"rev-vdW-DF2": 1.43, "RPBE": 1.34, "BEEF-vdW": 1.46, "r²SCAN+rVV10": 1.55, "range": "0.21 eV, 15% of their mean size", "signs": "agree"}, "in_rev-vdW-DF2": {"move_off_the_site_Å": 0.13, "height_over_the_clean_face's_outermost_atoms_Å": -4.81, "nearest_neighbours_Å": {"Si": [2.51, 2.59, 2.6, 2.65, 2.79, 2.8, 2.83, 2.83, 2.86, 3.04]}, "bader_charge_e": -1.14, "largest_move_of_a_film_atom_Å": 0.18, "it_and_its_neighbours_Å": "Pt 0.00 0.00 -4.81; Si -0.82 -0.96 -6.99; Si 2.39 0.91 -4.37; Si -1.48 -2.07 -4.31; Si 0.09 2.08 -3.18; Si 0.86 1.00 -7.27; Si -0.62 -0.92 -2.24; Si 2.33 -1.07 -6.01; Si -1.54 2.04 -6.02; Si -2.26 1.05 -3.41; Si 1.67 -2.06 -3.33"}}], "run_times": ["a search with the learned potential PET-MAD, 4 runs (54 atoms): 50 to 61 s each on 16 vCPUs (AMD EPYC).", "rev-vdW-DF2 single point on a slab in our DFT code, 4 runs (54 atoms): 26 to 34 s each on 16 vCPUs (AMD EPYC, Intel Xeon).", "r²SCAN+rVV10 single point on a slab in our DFT code, 4 runs (54 atoms): 77 to 104 s each on 16 vCPUs (AMD EPYC, Intel Xeon)."]}